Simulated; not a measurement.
{"step": "SiBr3I* → SiBr2I* + Br*", "face": "C49-TiSi₂(021)", "about": "Part of a network of reactions for the thermal atomic layer deposition of TiSi2 on itself. The slab was cut from the crystal at rev-vdW-DF2's lattice (a = 3.537, b = 13.585, c = 3.572 Å), and is 8.6 Å thick, with its lowest 56% of atoms held and Si outermost. In rev-vdW-DF2 it had the lowest surface energy, by only 0.1%, of 34 endings of 9 low-index faces that aren't polar, each in its smallest cell, at chemical potentials midway between those of the film's equilibria with its two neighbouring solids. In rev-vdW-DF2's tests of this slab with Cl, CO and an adatom, a finer k-mesh than the energies' moved an energy of adsorption by up to 0.010 eV (0.7%), a wider cell (where the site was the same) by 0.01 eV (0.8%), and more held layers by 0.04 eV (3.3%), where the percentages are of those energies' mean size. By rev-vdW-DF2's static energies this ending would take up more Si even at the film's Si-poor limit, so a lone fragment here binds to a face that would probably be partly covered. The solid TiSi2 of a cycle's reactions is the usual form, against which this one's static energy is -0.015 eV an atom in rev-vdW-DF2. The film is taken to be this form of the crystal, though it may grow in another, or be amorphous.", "method": "Plane-wave PAW DFT in our DFT code. rev-vdW-DF2 made the structures and vibrations, from starts that learned potentials proposed, and r²SCAN+rVV10, optB88-vdW and RPBE are single points on those structures. optB88-vdW is close kin to rev-vdW-DF2, so their agreement shows little, and RPBE has no dispersion, so it binds large fragments too weakly. A star marks what is adsorbed. Each fragment is alone in its cell on a clean face, where a film that grows is crowded and rough. Energies are electronic, with no zero-point energy unless they say so. The slab is Ti30Si60, with its lowest 50 atoms held, in a cell of 1.36 nm² by 27.5 Å, with a dipole correction. Its k-mesh is 2×2 shifted for structures and 3×3 for energies, which are extrapolated from a Gaussian smearing of 0.2 eV. Each energy had a search for lower electronic states. rev-vdW-DF2's also tested for a magnet, and the other methods have spin only where it found one. Wavenumbers are with the slab held still, so by the reduced mass the stretch of a bond to one of its atoms is too low, by up to about half where that atom is much the lighter. Reactants and products are each at their lowest found, and apart, from runs that aren't among those timed here. For a metal complex that any cycle doses, a whole silane, H2, O2, O3 and N2O, that is only among the forms in which it lands from the gas. Free molecules and solids were relaxed in rev-vdW-DF2 too, in cells and meshes of their own, and each method has one cutoff for them and the slab. Atoms count as bonded within 1.22 times the sum of their covalent radii plus 0.1 Å, and hollows of different stacking aren't told apart.", "search": "The learned potential PET-MAD began 18 scans and 40 guesses with the bonds half made, and refined the lowest, which it also tried at 24 other places. Another learned potential climbed from 32 copies of the lowest tops. DFT tried 3 of the lowest paths, and a lower one may exist. Moves between sites and conformers are taken to be faster than the step. One calculator jumped between all these structures, which is the likely cause of any warning on its trajectory's energy.", "known_errors": ["Against 15 barriers of small molecules on Ru, Rh, Ir and NiAl, derived from measurements (three are those of functionals that match molecular beams, one of them RPBE), the mean absolute error was 0.41 eV (46% of the mean size) in rev-vdW-DF2, 0.50 (55%) in r²SCAN+rVV10, 0.35 (39%) in optB88-vdW and 0.16 (18%) in RPBE. On average rev-vdW-DF2 put the 7 from the gas 0.56 eV (77%) too low, the 5 splittings on the surface 0.29 eV (31%) too low and the 3 recombinations 0.28 eV (22%) too high. In rev-vdW-DF2, 29 differences between them of over 0.2 eV (0.87 on average) were 58% off, and 86% had the right sign. So rev-vdW-DF2 missed our pass mark (0.2 eV and 25%, with differences under 50% off and 85% right in sign). RPBE met it. Trends between faces are barely tested. No measured case had a halogen, a precursor or a large ligand, or was on Mo or a silicide.", "A random 162 steps were searched again on PET-MAD alone, about three times as hard and from another seed. In rev-vdW-DF2 its top was over 0.1 eV lower (about 14% of a typical barrier) in 24, and that much higher in 11. Only 10 of the lower ones were converged saddles that lead to the products, and those were at most 0.5 eV lower.", "As a test of the program alone, VASP made r²SCAN+rVV10 single points on the same structures for 1099 steps of smaller fragments without spin. Its barriers differed from our DFT code's by a mean 0.004 eV (0.6% of their mean size), and by at most 0.03."], "outcome": "The top is a saddle that was converged on DFT's forces, with a negative curvature along its mode. DFT relaxations from its two sides gave the structures before and after it. Those could stop at 0.05 eV/Å, so either may be a shelf and no true minimum.", "top_above_the_reactants_eV": {"rev-vdW-DF2": 0.22, "r²SCAN+rVV10": 0.3, "optB88-vdW": 0.21, "RPBE": 0.27, "range": "0.09 eV, 36% of their mean size (0.09 eV without RPBE)"}, "top_above_the_free_molecule_eV": {"rev-vdW-DF2": -0.4, "r²SCAN+rVV10": -0.18, "optB88-vdW": -0.48, "RPBE": 0.63, "range": "1.11 eV, 263% of their mean size (0.30 eV without RPBE)", "signs": "differ, but only by RPBE's"}, "reaction_energy_eV": {"rev-vdW-DF2": -1.59, "r²SCAN+rVV10": -1.67, "optB88-vdW": -1.42, "RPBE": -0.69, "range": "0.98 eV, 73% of their mean size (0.25 eV without RPBE)", "signs": "agree"}, "rates": {"about": "By transition-state theory, at kT/h over the highest in free energy of the top and the two sides, with no tunnelling, diffusion or count of equivalent paths. Where two fragments meet, a constant is per site, and is to be multiplied by both coverages. The adsorbate's atoms vibrate harmonically on a rigid slab, with imaginary modes and those under 50 cm⁻¹ raised to that, which understates the entropy of what is loosely bound.", "°C": [200, 300, 400], "forward": {"rev-vdW-DF2_zero_point_change_to_the_top_eV": -0.01, "rev-vdW-DF2_prefactor_over_the_top_at_300_°C_per_s": "2.6e+12", "log10_rate_constant_per_s": {"rev-vdW-DF2": [10.1, 10.5, 10.8], "r²SCAN+rVV10": [9.3, 9.9, 10.3], "optB88-vdW": [10.2, 10.6, 10.9], "RPBE": [9.7, 10.2, 10.5], "range": [0.9, 0.7, 0.6], "range_without_RPBE": [0.9, 0.7, 0.6]}}, "backward": {"rev-vdW-DF2_zero_point_change_to_the_top_eV": -0.01, "rev-vdW-DF2_prefactor_over_the_top_at_300_°C_per_s": "1.4e+13", "log10_rate_constant_per_s": {"rev-vdW-DF2": [-6.1, -2.7, -0.3], "r²SCAN+rVV10": [-7.8, -4.1, -1.5], "optB88-vdW": [-4.3, -1.2, 0.9], "RPBE": [3.0, 4.8, 6.0], "range": [10.8, 8.9, 7.5], "range_without_RPBE": [3.5, 2.9, 2.4]}}, "from_the_gas": {"about": "Of an ideal gas that is trapped at every collision, and then either leaves or takes this step, on 15 sites a nm².", "collisions_per_site_and_s_at_10_Pa": [4100.0, 3700.0, 3400.0], "log10_chance_per_collision": {"rev-vdW-DF2": [-0.8, -1.2, -1.6], "r²SCAN+rVV10": [-3.0, -3.1, -3.2], "optB88-vdW": [-0.2, -0.6, -1.0], "RPBE": [-11.6, -10.2, -9.3], "range": [11.4, 9.6, 8.3], "range_without_RPBE": [2.8, 2.5, 2.2]}}}, "in_rev-vdW-DF2": {"apart": {"SiBr3I*": "I to 1 Si and 1 Ti", "Br*": "Br to 1 Si and 1 Ti", "SiBr2I*": "Si to 1 Si and 1 Ti; Br to 1 Si and 2 Ti; I to 1 Si and 1 Ti"}, "along_the_path": {"before": {"eV_against_the_top_on_the_structures_mesh": -0.09, "parting_Si2–Br3_Å": 2.22, "bonded": "no bond to the slab"}, "top": {"eV_against_the_top_on_the_structures_mesh": 0.0, "parting_Si2–Br3_Å": 2.57, "bonded": "Br to 1 Si and 1 Ti"}, "after": {"eV_against_the_top_on_the_structures_mesh": -0.39, "parting_Si2–Br3_Å": 3.49, "bonded": "Br to 1 Si; Br to 1 Si and 1 Ti; I to 1 Si"}}, "at_the_top": {"bonds_to_the_slab_Å": {"Br3–Si(s)": [2.65], "Br3–Ti(s)": [2.74]}, "own_bonds_Å": {"Br1–Si2": 2.28, "Si2–Br3": 2.57, "Si2–Br4": 2.25, "Si2–I5": 2.54}, "bader_charge_e": -0.4, "bader_charges_e": {"Br1": -0.59, "Si2": 1.56, "Br3": -0.43, "Br4": -0.61, "I5": -0.34}, "work_function_eV": {"clean": 4.95, "with_it": 5.04}, "d_band_centre_of_the_bonded_atoms_when_clean_eV": 1.01, "largest_move_of_a_slab_atom_Å": 0.22, "wavenumbers_cm-1": "40i 12 16 27 32 40 50 73 80 96 122 131 304 366 414", "structure_Å": "Br1 0.00 0.00 3.28; Si2 0.57 -2.21 3.40; Br3 -0.61 -3.64 1.62; Br4 0.10 -2.90 5.48; I5 3.09 -2.30 3.11; Ti(s) 0.09 -2.88 -0.92; Si(s) -1.72 -4.96 -0.38"}}, "notes": ["SiBr3I* is taken as it lands from the gas, with no full bond from its Si to the slab. A form with one may be much lower, and may be the one in which it lands on another face.", "In RPBE the reactant lies above the free molecule at this structure, so that method's rates here mean little."], "doubts": ["Some of these results are doubtful; see the notes after them."], "notes_on_the_results": {"doubts": ["SiBr2I* moves an atom of the slab by 1.18 Å, so it doesn't simply lie on the face as that was cut.", "SiBr2I* is 0.32 eV higher in rev-vdW-DF2 in the lowest pose found with no bond past the usual limit."]}, "run_times": ["a search for a fragment's poses with the learned potential PET-MAD (95 atoms): 748 s on 16 vCPUs (Intel Xeon).", "a search for a step's saddles with the learned potential PET-MAD (95 atoms): 2,580 s on 16 vCPUs (Intel Xeon).", "rev-vdW-DF2 search for a saddle and its ends in our DFT code, with the learned potential PET-MAD choosing the steps, 3 runs (95 atoms): 414 to 6,329 s each on 16 vCPUs (AMD EPYC, Intel Xeon).", "rev-vdW-DF2 relaxation of a slab in our DFT code (90 atoms): 52 s on 16 vCPUs (Intel Xeon).", "rev-vdW-DF2 single point on a slab in our DFT code, with a search for lower electronic states, 3 runs (90 to 95 atoms): 22 to 345 s each on 16 vCPUs (AMD EPYC).", "r²SCAN+rVV10 single point on a slab in our DFT code, with a search for lower electronic states, 2 runs (90 to 95 atoms): 124 to 580 s each on 16 vCPUs (AMD EPYC, Intel Xeon).", "optB88-vdW single point on a slab in our DFT code, with a search for lower electronic states, 2 runs (90 to 95 atoms): 68 to 127 s each on 16 vCPUs (Intel Xeon).", "RPBE single point on a slab in our DFT code, with a search for lower electronic states, 2 runs (90 to 95 atoms): 38 to 201 s each on 16 vCPUs (AMD EPYC, Intel Xeon).", "searches for saddles and their ends with a learned potential, and not DFT (95 atoms): 24 s on one shared H100.", "rev-vdW-DF2 relaxation of a held top in our DFT code, with the learned potential PET-MAD choosing the steps, 2 runs (95 atoms): 86 to 262 s each on 16 vCPUs (Intel Xeon).", "rev-vdW-DF2 force constants of an adsorbate by finite differences in our DFT code (95 atoms): 819 s on 16 vCPUs (Intel Xeon)."]}